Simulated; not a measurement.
{"formula": "Li2AgP2O7", "space_group": "C2/c", "property": "relaxed structure and formation energy", "method": {"name": "r²SCAN", "program": "dft", "known_error": "On oxides and halides in our tests, it missed measured formation enthalpies by 0.07 eV per atom and volumes by 1% on average. Its competing phases and elements may have used any of our builds. Put on one zero, their energies agreed within 0.13 meV per atom in nine of ten, but about one magnetic run in fifty ended in another state."}, "notes": ["A learned potential took the relaxation's first steps, and DFT finished it. No distortion of lower symmetry was looked for, except any that an order of spins or orbitals brings, so the crystal may be unstable against one.", "The hull is built from a list of measured and predicted phases of these elements, in the same method. Most of those were relaxed by a learned potential and then loosely by DFT, which in a few left the potential's cell as it was.", "In our tests the cohesive energies of 22 transition metals missed by 0.4 eV per atom on average, and a compound carries its elements' errors in proportion.", "A label such as O1 counts that element's sites, in the structure's order.", "The formation energy is relative to bcc Li, fcc Ag, black P (measured enthalpies usually start from red P or else from white P, which lies higher) and O₂ molecules.", "Our list of phases has no other structure of this formula, so none was compared.", "r²SCAN can choose the wrong magnetic order, or give one to a crystal that really has none."], "caution": "Some of these results are doubtful; see the notes after them.", "values": {"formation_energy_eV_per_atom": -2.104, "energy_above_hull_meV_per_atom": 0, "cohesive_energy_eV_per_atom": 4.83, "band_gap_eV": 0.97, "gap_is_direct": false, "least_direct_gap_eV": 1.02, "density_g_per_cm3": 3.14, "volume_Å3_per_atom": 13.02, "magnetic_order": "antiferromagnetic", "kind_of_order_is_decided_in_this_method": true, "net_moment_μB_per_formula_unit": 0.0, "dimensions_of_bonding": 3, "is_polar": false, "nearest_neighbours_Å": {"P–O": 1.49, "Li–O": 1.9, "Ag–O": 2.11}, "neighbours": {"Li": "4 O at 1.90 to 1.96 Å [LiO₄, with angles of 93 to 138°]", "Ag": "4 O (2 at 2.11 and 2 at 2.13 Å) [AgO₄ square, angles 84 to 96°]", "P": "4 O (1 at 1.49, 2 at 1.53 and 1 at 1.62 Å)", "O1": "2 P at 1.62 Å (129° apart)", "O2 and O3": "1 P at 1.53 Å, 1 Li at 1.95 to 1.96 Å and 1 Ag at 2.11 to 2.13 Å", "O4": "1 P at 1.49 Å and 2 Li at 1.90 and 1.92 Å"}, "shortest_distances_of_other_pairs_Å": {"Li–Li": 2.59, "Li–Ag": 2.89}, "lowest_mixture_of_other_formulas": [{"formula": "LiPO3", "space_group": "P2/c", "share_of_atoms": 0.417, "formation_energy_eV_per_atom": -2.458}, {"formula": "Ag2PO4", "space_group": "Fddd", "share_of_atoms": 0.292, "formation_energy_eV_per_atom": -1.335, "structure_is_by_analogy": true}, {"formula": "Li4P2O7", "space_group": "P2_1/c", "share_of_atoms": 0.271, "formation_energy_eV_per_atom": -2.542, "structure_is_from": "the Materials Project"}, {"formula": "O2", "space_group": "C2/m", "share_of_atoms": 0.021, "formation_energy_eV_per_atom": -0.028, "structure_is_from": "the Materials Project"}], "energy_above_that_mixture_meV_per_atom": -2}, "structure": {"cell": {"a": 15.496, "b": 5.063, "c": 8.835, "beta": 115.65}, "sites": [["Li", "8f", 0.1913, 0.1433, 0.0515], ["Ag", "4a", 0, 0, 0], ["P", "8f", 0.1046, 0.3711, 0.3148], ["O", "4e", 0, 0.5087, 0.25], ["O", "8f", 0.1089, 0.1555, 0.4392], ["O", "8f", 0.1105, 0.2527, 0.1596], ["O", "8f", 0.1767, 0.4132, 0.8891]], "relaxed_in": "r²SCAN", "before_relaxation": {"source": "a guess, made by putting other elements into another crystal's structure, and relaxing or resizing it with learned potentials", "space_group": "C2/c", "cell": {"a": 15.494, "b": 5.083, "c": 8.911, "beta": 116}, "sites": [["Li", "8f", 0.1917, 0.1471, 0.0519], ["Ag", "4a", 0, 0, 0], ["P", "8f", 0.1049, 0.3653, 0.3147], ["O", "4e", 0, 0.5032, 0.25], ["O", "8f", 0.1081, 0.1457, 0.4344], ["O", "8f", 0.1117, 0.2521, 0.1604], ["O", "8f", 0.1777, 0.4218, 0.8928]]}}, "notes_on_the_results": {"notes": ["Through its 4 O, Li shares edges with 1 Li and 1 Ag, and corners with 4 P. Through its 4 O, Ag shares edges with 2 Li, and corners with 4 P. Through its 4 O, P shares corners with 4 Li, 2 Ag and 1 P (P–O–P 129°).", "The relaxed crystal is itself among the listed phases, one built by analogy with a form of Li₂CuP₂O₇.", "The band gap is indirect, from the zone-boundary point k = (0.5, 0.5, −0.5) to the zone-boundary point k = (1, 0, −0.5). The least direct gap lies at the zone-boundary point k = (0.5, 0.5, −0.5). Here k is in the reciprocal axes of the conventional cell.", "Without a U, the gap in r²SCAN of a compound with moments on an open d shell can be several times too narrow."]}, "run_times": {"relaxation_and_ground_state": ["The learned potential PET-MAD, first guess at the structure, which DFT may not use (24 atoms): 15 s on 4 vCPUs (AMD EPYC).", "r²SCAN single point, 15 runs (spin-polarised): from 6 s (24 atoms, 72 k-points, light settings) to 73 s (24 atoms, 192 k-points) on 16 vCPUs, summing to 6.2 min.", "r²SCAN single point (24 atoms, 60 k-points, light settings): 9 s on 4 vCPUs (Intel Xeon).", "r²SCAN relaxation (24 atoms, 60 k-points, spin-polarised, 7 steps): 34 s on 16 vCPUs (Intel Xeon).", "r²SCAN single point with band energies, 2 runs (24 atoms, 135 k-points, spin-polarised): 58 s (bands at 36 k-points) and 74 s (bands at 253 k-points) on 16 vCPUs (Intel Xeon).", "Together these used 2.4 vCPU-hours."]}}